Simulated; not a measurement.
{"formula": "BiZn2VO6", "space_group": "P-1", "property": "pair of antisites", "of": {"defect": "Bi and Zn on each other's sites", "charge": 0}, "method": {"name": "r²SCAN supercell, relaxed in a fixed cell", "program": "dft", "known_error": "It wasn't checked against measurement; in our tests larger cells changed it by up to 0.52 eV, and may change it by more where the two atoms aren't neighbours or leave their sites."}, "notes": ["Two nearby atoms of unlike elements, from among Bi, V and Zn, were exchanged in a supercell of 80 atoms that repeats every 10.5 Å, and all atoms were relaxed in the fixed cell.", "Only the neutral defect was calculated, though in a crystal with a gap a charged one may cost less.", "An element's sites are numbered in the order in which the structure lists them.", "The values leave out spin–orbit coupling."], "structure": {"cell": {"a": 5.725, "b": 6.863, "c": 6.897, "alpha": 80.32, "beta": 79.11, "gamma": 80.56}, "sites": [["Bi", "2i", 0.2157, 0.2963, 0.2147], ["Zn", "2i", 0.2762, 0.9082, 0.5885], ["Zn", "2i", 0.2792, 0.3876, 0.6719], ["V", "2i", 0.2284, 0.8052, 0.1148], ["O", "2i", 0.009, 0.3131, 0.8941], ["O", "2i", 0.135, 0.6605, 0.6209], ["O", "2i", 0.1393, 0.9848, 0.279], ["O", "2i", 0.3373, 0.9058, 0.8823], ["O", "2i", 0.3581, 0.1904, 0.494], ["O", "2i", 0.4448, 0.6222, 0.1944]], "relaxed_in": "r²SCAN", "starting_structure": "a calculated one from the Materials Project"}, "values": {"energy_to_exchange_two_nearby_atoms_eV": 1.51}, "ground_state": {"method": "r²SCAN", "program": "dft", "energy_above_hull_meV_per_atom": 3, "magnetic_order": "none"}, "notes_on_the_results": {"notes": ["The cheapest pair is Bi–Zn1 (3.31 Å), whose exchange takes 1.51 eV.", "The mean distance to the atoms that were nearest to each site goes from 2.17 to 2.10 Å with Zn on Bi's site (3 O, which end at 1.94 to 2.40 Å) and from 2.05 to 2.35 Å with Bi on Zn1's site (4 O, which end at 2.15 to 2.50 Å). The distances that shorten by 0.4 Å or more, to under 3.6 Å, are 2 O–Zn from 2.73 to 2.12 Å, 1 Zn–Zn from 3.43 to 2.99 Å, 1 Zn–Zn from 4.14 to 3.54 Å, 1 O–V from 4.08 to 3.53 Å, 1 O–Zn from 4.15 to 3.55 Å, 1 O–O from 3.73 to 3.14 Å and 1 more, which may include new bonds. One O atom moves by 0.6 Å.", "The crystal's gap in r²SCAN is 3.02 eV, and the swap leaves 2.0 electrons in it, about 0.5 eV above the valence band.", "A learned potential (PET-OMat) gave DFT its first guesses, and found no other low minimum by pushing the atoms around this pair, leaving aside any in which it goes back. Also relaxed: Bi–Zn1 (3.43 Å), 0.11 eV higher; Bi–Zn1 (3.40 Å), 0.41 eV higher; Bi–Zn2 (3.33 Å), 0.76 eV higher; Bi–Zn2 (3.41 Å) from its first guess, 0.82 eV higher; Bi–Zn2 (3.41 Å) from a pushed guess, 0.87 eV higher. Further pairs were relaxed only with that potential, which puts V–Zn2 (3.37 Å), V–Zn2 (3.40 Å), Bi–V (3.58 Å) and 5 more higher, though it can misrank them, but can't rule out Bi–Zn2 (3.65 Å) and V–Zn1 (3.55 Å).", "The remaining notes are on the crystal's structure and ground state.", "Without spin–orbit coupling, a wide gap in r²SCAN of an oxide of Bi is typically within about 10% of the measured edge of absorption."]}, "run_times": {"this_property": ["The learned potential PET-OMat, relaxations of a supercell with an antisite pair (80 atoms, 15 defect positions): 2.9 min on 16 vCPUs (AMD EPYC).", "r²SCAN relaxation in a fixed cell, 8 runs (80 atoms, 8 k-points): from 49 s to 91 s (both of those: 6 steps) on 16 vCPUs (Intel Xeon), summing to 8.5 min.", "r²SCAN single point, 17 runs: from 11 s (20 atoms, 72 k-points) to 2.4 min (80 atoms, 8 k-points, spin-polarised) on 16 vCPUs, summing to 19 min.", "r²SCAN single point (20 atoms, 32 k-points): 16 s on 4 vCPUs (Intel Xeon).", "Together these used 8.1 vCPU-hours.", "Its runs, timed or not, include those on the perfect crystal."]}}